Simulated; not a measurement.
{"film": "amorphous In–Ga–Zn oxide (In:Ga:Zn = 1:4:1)", "defect": "two H in an oxygen vacancy", "method": "Plane-wave PAW DFT in VASP 6.6.1, with the potentials In_d, Ga_d_GW, Zn, O and H, at 450 eV, in a periodic amorphous cell of about 72 metal atoms, made self-consistent at the one k-point (¼, ¼, ¼). Each run begins with a rough one in PBEsol, which in a charged cell gives a BRMIX warning, as it starts from neutral atoms. Every run is a single point at a structure that r²SCAN relaxed in our DFT code, in a cell that a learned potential had quenched. A defect's structure is a minimum from a search about one site. It needn't be the lowest there, nor its charge the stable one. The cell has one defect for about 100 O, and a uniform background cancels any charge. Its O are matched to the perfect film's by the least movement, which also names any vacant site, and a distance from the defect is from the nearest of that site and its H. r²SCAN and LAK are meta-GGAs, and HSE06 is a screened hybrid. A shift is a core electron's binding energy, as XPS sees it, less its element's mean in the perfect cell. An initial-state shift has no hole, and is that of the depth of r²SCAN's 1s level, for the metals too. A shift with the hole comes from the cost in total energy of taking an electron from one atom's O 1s, In 3d, Ga 2p or Zn 2p shell and out of the cell, while the valence electrons relax, without spin, and the atoms and the other core electrons are held. That cost less the 1s level's depth is set against its mean over eight O, or two atoms of that metal, drawn at random from the perfect cell, and the difference is added to the initial-state shift. A defect's cell is aligned with the perfect one on the levels of the half of the atoms that lie furthest from the defect. The atoms described are any hydroxyl's O, the nearest metal to any H on metal and, where electrons are trapped, the nearby metal or pair of metals whose spheres gain most s electrons in r²SCAN. Beside an H, those must also match the metals that hold the electrons in our DFT code. If that leaves no O or no metal, the most changed one is added, which is that within 4 Å whose 1s level the defect moves most, up or down. In, Ga and Zn count as bonded to O within 2.65, 2.35 and 2.5 Å, and to H within 2.45, 2.2 and 2.25, and H to O within 1.3.", "film's_making": "The film is modelled by 8 cubic, periodic and stoichiometric cells of 174 atoms, with no surface and no hydrogen of their own. A learned potential cooled each from a melt, at 10 K/ps from 1,900 to 700 K, at no pressure. r²SCAN relaxed the cells to zero pressure, though a cube keeps a shear stress of about 1 GPa, and aged them: it put a vacancy (neutral, and +2) or a proton at each O, or a hydride beside each metal atom, relaxed, undid that and relaxed again, and kept any form that was over 0.04 eV lower with no O–O or metal–metal bond. A wider search can still find lower ones. A sputtered or ALD film isn't made so, and its structure may differ.", "known_errors": "An initial-state shift can have the wrong sign beside a defect: in our first 450 or so defects, r²SCAN's hole added 0.4 to 1.0 eV at a hydroxyl, and took 0.3 to 1.0 eV from a metal with trapped electrons, 0.2 ± 0.1 from a hydride's metal and 0.1 ± 0.2 from an O beside a vacancy. Beside a charged defect that was alone, with no free carriers, the shifts would be roughly 0.2 eV higher for each positive charge and lower for each negative one, which can be 100% of them, and that isn't added. The few drawn atoms leave the zero of the shifts with a hole unsure by about 0.04 eV, or 8% of a shift of 0.5 eV. In five defects' cells, a cutoff of 600 eV or four k-points moved r²SCAN's shifts by at most 0.01 eV, or 2% of their mean size. Between gases, such shifts were within about 5% of those of PySCF with all electrons, though each metal had only two or three gases. No larger cell was tried, and no second code has repeated a film.", "lab_check": "Against hydroxyls' measured O 1s shifts in eight crystalline hydroxides and oxyhydroxides, r²SCAN's were 14% (0.16 eV) off on average, mostly too small, which passes our bar of 25%. LAK's and HSE06's were 12% off. In amorphous InGaZnO₄, ZnGa₂O₄ and ZnAl₂O₄, seven separations of O 1s from a metal's line, less the same in that metal's own oxide, were 92% (0.23 eV) off in r²SCAN, which misses that bar, though the sources themselves scatter by 0.1 to 0.3 eV. The shifts of metal–metal bonds in GaSe and InSe had the right sign and were 33% too small, but are too few for a test. No shift at a vacancy or a hydride was checked.", "series": "XPS shifts: pairs of H in oxygen vacancies in amorphous In–Ga–Zn oxide (In:Ga:Zn = 1:4:1)", "cell": {"name": "cell 3, site 134", "atoms_with_no_defect": "In12 Ga48 Zn12 O102", "side_Å": 12.95, "film's_density_g/cm³": 5.53}, "charge": "+2", "hydrogen_is": "one H on metal and a hydroxyl", "metals_about_the_vacant_site_in_the_perfect_film": "InGaZn", "atoms_within_4_Å_of_the_defect_or_described_below,_by_their_numbers_in_this_cell,_xyz_in_Å": "the vacant site: 0.34 -0.50 0.42; H 173: 0.00 0.00 0.00; H 174: -2.84 -0.30 2.01; O 149: -3.26 -0.02 1.17; Zn 64: -1.57 0.62 0.34; Ga 22: 1.23 0.56 -1.16; O 76: -1.29 -0.62 3.05; O 113: -3.79 -1.29 3.83; O 146: 2.65 -0.46 -0.18; O 166: -0.23 0.97 -2.37; Ga 50: -2.48 -0.20 4.57; Ga 56: -4.04 -1.61 0.13; Ga 23: -5.30 -0.60 2.97; O 132: -0.71 1.91 1.71; O 141: 1.79 0.29 2.54; In 3: 2.41 -1.61 1.80; Zn 61: -4.39 1.82 1.19; Ga 25: 0.03 0.67 2.91; O 126: -3.01 1.51 4.19; O 96: -2.30 -1.45 -0.84; Ga 51: -1.60 -0.45 -2.39; O 77: -0.24 -1.77 -2.31; O 73: 1.82 2.23 -0.51; Zn 63: -0.94 -2.48 2.47; O 171: -5.49 -1.59 1.44; O 74: -5.61 1.09 2.43; Zn 62: 0.38 3.13 0.46; O 104: -2.63 1.15 -1.42; Ga 27: -1.15 -2.95 -1.03; O 102: -1.03 -3.44 0.78; O 158: 0.98 -2.77 2.94; Zn 70: -2.07 2.96 3.01; Ga 17: -1.47 2.37 -2.27; O 82: -3.23 3.28 1.52; O 161: 2.55 0.47 -2.57; O 165: -2.28 -3.69 3.23; Ga 45: -3.82 -3.14 4.09; Zn 69: 3.49 1.35 0.35; O 123: 0.54 -3.97 -1.19; O 143: -0.83 3.62 -1.12; O 93: -4.92 -0.76 -1.30", "atoms": [{"line": "O 1s of atom 149", "is": "a hydroxyl's O", "neighbours_(and_how_many_O_each_metal_has)": "Zn at 1.99 Å (4 O), Ga at 2.04 Å (5 O), Zn at 2.17 Å (4 O); H at 0.983 Å", "from_the_defect_Å": 0.98, "in_the_perfect_film": "Ga at 1.90 Å (5 O), Zn at 1.91 Å (4 O), Zn at 1.98 Å (4 O)", "moved_from_there_Å": 0.17, "initial-state_shift_in_r²SCAN_eV": 1.33, "of_which_the_change_from_the_perfect_film_eV": 1.7, "shift_with_the_hole_eV": {"r²SCAN": 1.76, "LAK": 1.88, "HSE06": 1.78}}, {"line": "Zn 2p of atom 64", "is": "the nearest metal to an H on metal", "neighbours": "O at 1.99, 2.07, 2.11 and 2.49 Å; H at 1.72 Å; nearest metal Ga at 2.93 Å", "from_the_defect_Å": 1.72, "in_the_perfect_film": "O at 1.91, 1.92, 2.19 and 2.33 Å; nearest metal Ga at 2.87 Å", "moved_from_there_Å": 0.91, "initial-state_shift_in_r²SCAN_eV": 1.3, "of_which_the_change_from_the_perfect_film_eV": 0.8, "shift_with_the_hole_eV": {"r²SCAN": 1.02, "LAK": 1.07, "HSE06": 1.05}}], "other_atoms_within_4_Å": {"columns": "the atom (and its neighbours), its distance from the defect in Å, its initial-state shift in r²SCAN, and the change in that from the perfect film, in eV", "rows": ["Ga 22 (4 O and 1 H, was 5 O) 1.78 0.38 0.44", "O 76 (Ga2Zn, was Ga2Zn2) 1.90 0.41 0.07", "O 113 (Ga3) 2.28 0.57 0.19", "O 146 (InGa2Zn) 2.39 0.35 0.39", "O 166 (Ga3) 2.57 0.23 0.27", "Ga 50 (4 O) 2.58 0.30 0.20", "Ga 56 (5 O) 2.58 0.52 0.51", "Ga 23 (4 O) 2.66 0.12 0.27", "O 132 (GaZn3, was GaZn2) 2.66 0.61 0.69", "O 141 (InGa2) 2.69 0.59 0.44", "In 3 (5 O, was 6 O) 2.72 0.60 0.32", "Zn 61 (4 O) 2.76 -0.04 0.48", "Ga 25 (4 O) 2.77 0.25 0.35", "O 126 (Ga2Zn) 2.84 0.18 0.14", "O 96 (Ga3Zn) 2.85 0.00 0.16", "Ga 51 (5 O) 2.91 0.30 0.37", "O 77 (Ga3) 2.92 0.17 0.30", "O 73 (InGaZn2) 2.92 0.11 0.12", "Zn 63 (4 O) 2.93 0.06 0.01", "O 171 (InGa2) 3.01 -0.03 0.32", "O 74 (InGaZn) 3.13 -0.20 0.34", "Zn 62 (4 O) 3.19 0.28 0.26", "O 104 (Ga3Zn, was Ga3) 3.20 0.93 0.86", "Ga 27 (5 O) 3.21 0.03 0.11", "O 102 (InGaZn) 3.26 -0.17 0.10", "O 158 (InGaZn) 3.45 0.19 0.21", "Zn 70 (5 O) 3.50 0.18 0.29", "Ga 17 (4 O) 3.59 0.65 0.25", "O 82 (InZn2) 3.63 -0.20 0.29", "O 161 (Ga3) 3.65 0.15 0.18", "O 165 (Ga2Zn) 3.65 0.13 0.05", "Ga 45 (4 O) 3.65 -0.08 0.06", "Zn 69 (4 O) 3.65 0.08 0.14", "O 123 (InGa2Zn) 3.83 0.12 0.01", "O 143 (Ga2Zn) 3.87 0.53 0.11", "O 93 (Ga3) 3.94 0.43 0.17"]}, "initial-state_shifts_in_r²SCAN_of_the_cell's_100_O_other_than_a_hydroxyl's": {"mean_change_from_the_perfect_film_of_the_21_within_4_Å_eV": 0.26, "greatest_eV": {"here": 0.93, "at_the_same_sites_in_the_perfect_film": 0.74}, "number_over_+0.8_eV": {"here": 2, "at_the_same_sites_in_the_perfect_film": 0}}, "rough_addition_to_the_shifts_beside_the_defect_if_it_were_alone,_with_no_background_or_free_carriers,_as_a_point_charge_in_the_film's_calculated_static_permittivity_eV": 0.44, "mean_seconds_for_one_hole_on_16_vCPUs,_with_the_last_two_starting_from_r²SCAN's_orbitals": {"the start in PBEsol": 300, "r²SCAN": 488, "LAK": 482, "HSE06": 2926}, "run_times": ["r²SCAN ground state, with core levels and field gradients, in VASP, 2 runs (174 to 175 atoms): 545 to 761 s each on 16 vCPUs (AMD EPYC).", "single points with a core hole in r²SCAN, then LAK, then HSE06, in VASP, 2 runs (175 atoms): 3,492 to 4,904 s each on 16 vCPUs (AMD EPYC, Intel Xeon).", "LAK ground state, with core levels and field gradients, in VASP (175 atoms): 729 s on 16 vCPUs (Intel Xeon).", "HSE06 ground state, with core levels and field gradients, in VASP (175 atoms): 2,796 s on 16 vCPUs (Intel Xeon)."]}